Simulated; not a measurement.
{"formula": "Cs3BaHg2Cl9", "space_group": "P-3m1", "property": "electric field gradients and quadrupole couplings", "method": {"name": "r²SCAN+rVV10", "program": "dft", "known_error": "These runs use's own PAW data, which differ from the ground state's."}, "notes": ["The gradients are for atoms at rest. Vzz is the tensor's principal value of largest size. A coupling is the size of eQVzz/h, for the isotope's tabulated quadrupole moment Q (Stone, IAEA, INDC(NDS)-0833, 2021). A site's number counts its element's sites in the structure's order.", "Spin–orbit coupling is left out, which can move the gradients at and beside Hg. In our tests it moved some heavy elements' by next to nothing, and Bi's in Bi₂Se₃ by over half.", "We haven't compared a gradient at Hg with measurement, so the known error doesn't cover it.", "The remaining notes are on the crystal's structure and ground state.", "The gap of a halide in r²SCAN+rVV10 is typically 25 to 35% too narrow, by our tests."], "values": {"sites": {"Cs1": {"Vzz_1e21_V_per_m2": -0.171, "asymmetry": 0.0, "isotope": "133Cs", "quadrupole_coupling_size_MHz": 0.014, "highest_NQR_line_MHz": 0.003}, "Cs2": {"Vzz_1e21_V_per_m2": 1.61, "asymmetry": 0.0, "isotope": "133Cs", "quadrupole_coupling_size_MHz": 0.133, "highest_NQR_line_MHz": 0.029}, "Ba": {"Vzz_1e21_V_per_m2": -6.17, "asymmetry": 0.0, "isotope": "137Ba", "quadrupole_coupling_size_MHz": 35.2, "highest_NQR_line_MHz": 17.6}, "Hg": {"Vzz_1e21_V_per_m2": 0.65, "asymmetry": 0.0, "Vzz_axis": "along c", "isotope": "201Hg", "quadrupole_coupling_size_MHz": 6.1, "highest_NQR_line_MHz": 3.05}, "Cl1": {"Vzz_1e21_V_per_m2": 15.7, "asymmetry": 0.03, "isotope": "35Cl", "quadrupole_coupling_size_MHz": 30.9, "highest_NQR_line_MHz": 15.5}, "Cl2": {"Vzz_1e21_V_per_m2": 8.58, "asymmetry": 0.09, "isotope": "35Cl", "quadrupole_coupling_size_MHz": 16.9, "highest_NQR_line_MHz": 8.48}}}, "structure": {"cell": {"a": 7.636, "c": 9.852}, "sites": [["Cs", "1a", 0, 0, 0], ["Cs", "2d", "1/3", "2/3", 0.2932], ["Ba", "1b", 0, 0, 0.5], ["Hg", "2d", "1/3", "2/3", 0.8461], ["Cl", "3e", 0.5, 0, 0], ["Cl", "6i", 0.1715, 0.8285, 0.6921]], "relaxed_in": "r²SCAN+rVV10", "starting_structure": "a calculated one from the Alexandria database"}, "ground_state": {"method": "r²SCAN+rVV10", "program": "dft", "energy_above_hull_meV_per_atom": 52, "magnetic_order": "none"}, "run_times": {"this_property": ["r²SCAN+rVV10 single point with electric field gradients (15 atoms, 100 k-points): 23 s on 4 vCPUs (Intel Xeon)."]}}